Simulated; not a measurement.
{"formula": "CaCo2F6", "space_group": "P-31m", "property": "dielectric response", "method": {"name": "r²SCAN+U (U = 2.3 eV on Co) finite displacements for the vibrations and the Born charges, by forces and Berry phases, and HSE06 perturbation theory for the electronic permittivity, at 0 K, in its magnetic order", "program": "dft", "known_error": "In our tests of this method on magnetic insulators in which HSE06 gave a value, most of them with a U, the electronic permittivity was typically 5% from the measured one (12 crystals, whose mean errors reached 10%), and the static one typically 7% (15, many measured at room temperature, whose mean errors reached 21%)."}, "notes": ["Perturbation theory here doesn't take r²SCAN with spin, so the electronic permittivity is HSE06's, on the same structure.", "The indices and the reflectance, at normal incidence, hold well below the gap and above the vibrations, and the polarisability is by Clausius and Mossotti's relation. A single permittivity is a mean over directions, and the single index and the reflectance follow from the mean electronic permittivity. The principal indices are listed lowest first, and the birefringence is their spread.", "Tensors have x along a and y in the plane of a and b, and a Born tensor is that of the atom at its site's listed position, with a row for each direction of the field.", "The listed frequencies are harmonic, at Γ and transverse, with each degenerate set given once. Stability away from Γ wasn't calculated.", "The remaining notes are on the crystal's structure and ground state.", "In our tests on five chlorides and bromides, the gap in r²SCAN with a U was up to 1.5 eV too narrow. We have tested no fluoride, whose gap may be several eV too narrow.", "r²SCAN+U can choose the wrong magnetic order, or give one to a crystal that really has none."], "caution": "The crystal's structure or ground state is in some doubt; see the notes after the results.", "structure": {"cell": {"a": 5.313, "c": 4.817}, "sites": [["Ca", "1a", 0, 0, 0], ["Co", "2d", "1/3", "2/3", 0.5], ["F", "6k", 0.3475, 0, 0.2757]], "relaxed_in": "r²SCAN+U (U = 2.3 eV on Co)", "starting_structure": "a calculated one from the Alexandria database"}, "values": {"static_permittivity": 6.15, "electronic_permittivity": 2.19, "ionic_permittivity": 3.96, "refractive_index": 1.48, "principal_refractive_indices": [1.452, 1.496, 1.496], "birefringence": 0.044, "reflectance_below_the_gap": 0.038, "electronic_polarisability_Å3_per_formula_unit": 8.01, "static_permittivity_tensor": [[5.57, 0, 0], [0, 5.57, 0], [0, 0, 7.31]], "electronic_permittivity_tensor": [[2.24, 0, 0], [0, 2.24, 0], [0, 0, 2.11]], "born_charges_e": [{"site": "Ca", "mean": 2.45, "tensor": [[2.38, 0, 0], [0, 2.38, 0], [0, 0, 2.61]]}, {"site": "Co", "mean": 2.11, "tensor": [[2.25, 0, 0], [0, 2.25, 0], [0, 0, 1.83]]}, {"site": "F", "mean": -1.11, "tensor": [[-1.04, 0, -0.35], [0, -1.25, 0], [-0.38, 0, -1.04]]}], "infrared_active_frequencies_cm-1": [119, 188, 227, 277, 324, 362, 368], "permittivity_that_each_adds": [1.13, 0.76, 0.16, 0.01, 0.06, 0.58, 1.24], "other_optical_frequencies_cm-1": [114, 147, 245, 250, 280, 336, 408, 408, 463], "highest_polar_longitudinal_frequency_cm-1": 514}, "ground_state": {"method": "r²SCAN+U", "program": "dft", "energy_above_hull_meV_per_atom": 26, "magnetic_order": "ferromagnetic", "kind_of_order_is_decided_in_this_method": false}, "notes_on_the_results": {"notes": ["Of the 3.96 that the ions add to the mean permittivity, 1.24 comes from the vibration at 368 cm⁻¹ (kinetic energy 70% F and 25% Co), 1.13 from that at 119 cm⁻¹ (76% F and 22% Ca) and 0.76 from that at 188 cm⁻¹ (86% F and 10% Ca). The polar vibrations' mean frequency, weighted by what each adds and taken over inverse squares, is 182 cm⁻¹.", "The lowest optical vibration's kinetic energy is 84% Co and 16% F, and the highest one's 100% F.", "The structure's symmetry forbids piezoelectricity.", "For comparison, the crystal was relaxed again and calculated wholly in PBEsol, with a U of 3.32 eV on Co. Its volume there is 0.6% smaller. Its gap on the k-mesh is then 3.31 eV. That gives a mean electronic permittivity of 2.44 and a static one of 6.66, with the lowest vibration at 116 cm⁻¹. That relaxation, and any run in PBEsol with phonons or Berry phases, count in this record's times, but not in its values.", "The remaining notes are on the crystal's structure and ground state.", "The magnetic order is undecided, since the lowest states are too close to rank with confidence.", "The gap depends on the order: in r²SCAN+U and on the same k-points, another state, with opposed spins and no net moment, has a gap that is 0.05 eV wider."]}, "run_times": {"this_property": ["r²SCAN+U finite-difference Γ-point phonons with their ground state (9 atoms, 96 k-points, spin-polarised): 1.9 min on 16 vCPUs (AMD EPYC).", "r²SCAN+U single point with Berry-phase polarisation, 7 runs (9 atoms, 5×5×5 k-mesh, spin-polarised): 10 to 39 s each on 4 vCPUs (AMD EPYC), summing to 3.2 min.", "HSE06 single point (9 atoms, 3×3×3 k-mesh, spin-polarised): 22 s on 16 vCPUs (AMD EPYC).", "HSE06 DFPT permittivity and Born charges with their ground state (9 atoms, 3×3×3 k-mesh, further k-points of its own for the field's response, spin-polarised): 81 s on 16 vCPUs (AMD EPYC).", "PBEsol+U single point, 5 runs (9 atoms, spin-polarised): from 6 s (4×4×4 k-mesh, light settings) to 13 s (392 k-points) on 4 vCPUs (AMD EPYC), summing to 41 s.", "PBEsol+U search for the lowest filling of the orbitals, 2 runs (9 atoms, 3×3×3 k-mesh, spin-polarised, light settings): 4 to 10 s each on 4 vCPUs (AMD EPYC).", "PBEsol+U relaxation (9 atoms, 96 k-points, spin-polarised, 5 steps): 13 s on 4 vCPUs (AMD EPYC).", "PBEsol+U single point with band energies, 2 runs (9 atoms, 392 k-points, spin-polarised): 12 s (bands at 3 k-points) and 20 s (bands at 82 k-points) on 4 vCPUs (AMD EPYC).", "PBEsol+U DFPT Γ-point phonons, permittivity and Born charges with their ground state (9 atoms, 96 k-points, spin-polarised): 1.8 min on 16 vCPUs (AMD EPYC).", "Together these used 1.8 vCPU-hours."]}}